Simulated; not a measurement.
{"formula": "ZrCoNiGa", "space_group": "F-43m", "property": "relaxed structure and formation energy", "method": {"name": "r²SCAN", "program": "dft", "known_error": "On magnetic metals in our tests, it missed measured formation enthalpies by 0.08 eV per atom and volumes by 2% on average. Its competing phases and elements may have used any of our builds. Put on one zero, their energies agreed within 0.13 meV per atom in nine of ten, but about one magnetic run in fifty ended in another state."}, "notes": ["A learned potential took the relaxation's first steps, and DFT finished it. No distortion of lower symmetry was looked for, except any that an order of spins or orbitals brings, so the crystal may be unstable against one.", "The hull is built from a list of measured and predicted phases of these elements, in the same method. Most of those were relaxed by a learned potential and then loosely by DFT, which in a few left the potential's cell as it was.", "In our tests the cohesive energies of 22 transition metals missed by 0.4 eV per atom on average, and a compound carries its elements' errors in proportion.", "The states at the Fermi level are averaged over about 0.1 eV.", "Our list of phases has no other structure of this formula, so none was compared.", "r²SCAN puts the magnetic metals Cr, Fe and Co too low in energy beside many of their compounds, so one that has been made can seem unstable, most of all where that element is among its competing phases. In our tests, the formation energies of CoSb, Co₂P, Zr₂Co, HfCo₂, FeGe, FeSi and Cr₃Si lay about 0.1 to 0.2 eV per atom above measured ones, but those of Pt's alloys with Cr or Fe (CrPt₃, FePt, FePt₃ and Fe₃Pt) lay about as far below.", "r²SCAN can give a metal moments that are too large, or that the real one lacks, and can choose the wrong order."], "values": {"formation_energy_eV_per_atom": -0.501, "energy_above_hull_meV_per_atom": 19, "cohesive_energy_eV_per_atom": 4.98, "band_gap_eV": 0.0, "states_at_fermi_level_per_eV_per_atom": 0.18, "unenhanced_sommerfeld_coefficient_mJ_per_K2_per_mol_of_atoms": 0.41, "density_g_per_cm3": 8.22, "volume_Å3_per_atom": 14.08, "magnetic_order": "ferromagnetic", "kind_of_order_is_decided_in_this_method": true, "net_moment_μB_per_formula_unit": 2.0, "dimensions_of_bonding": 3, "is_polar": false, "nearest_neighbours_Å": {"Co–Ga": 2.63, "Zr–Co": 2.63, "Zr–Ni": 2.63}, "neighbours": {"Zr": "4 Co at 2.63 Å, 4 Ni at 2.63 Å and 6 Ga at 3.04 Å", "Co": "4 Ga at 2.63 Å, 4 Zr at 2.63 Å and 6 Ni at 3.04 Å", "Ni": "4 Zr at 2.63 Å, 4 Ga at 2.63 Å and 6 Co at 3.04 Å", "Ga": "4 Co at 2.63 Å, 4 Ni at 2.63 Å and 6 Zr at 3.04 Å"}, "lowest_mixture_of_other_formulas": [{"formula": "Co2ZrGa", "space_group": "Fm-3m", "share_of_atoms": 0.5, "formation_energy_eV_per_atom": -0.434, "structure_is_from": "the Materials Project"}, {"formula": "Ni2ZrGa", "space_group": "P6_3/mmc", "share_of_atoms": 0.5, "formation_energy_eV_per_atom": -0.606, "structure_is_from": "OQMD"}], "energy_above_that_mixture_meV_per_atom": 19}, "structure": {"cell": {"a": 6.084}, "sites": [["Zr", "4a", 0, 0, 0], ["Co", "4c", 0.25, 0.25, 0.25], ["Ni", "4d", 0.75, 0.75, 0.75], ["Ga", "4b", 0.5, 0.5, 0.5]], "relaxed_in": "r²SCAN", "before_relaxation": {"source": "a calculated one from the Open Quantum Materials Database", "space_group": "F-43m", "cell": {"a": 6.09}, "sites": [["Zr", "4a", 0, 0, 0], ["Co", "4c", 0.25, 0.25, 0.25], ["Ni", "4d", 0.75, 0.75, 0.75], ["Ga", "4b", 0.5, 0.5, 0.5]]}}, "notes_on_the_results": {"notes": ["The formation energy is relative to ω-Zr (lower in r²SCAN than its usual form), ferromagnetic fcc Co (lower in r²SCAN than its usual form), ferromagnetic fcc Ni and α-Ga.", "The Ni₂ZrGa in the mixture lies 66 meV per atom below a measured form, which is in space group Fm-3m (COD 1522464).", "Its electrons could fill whole bands, but these overlap the next by at least 1.34 eV."]}, "run_times": {"relaxation_and_ground_state": ["The learned potential PET-OMat, first guess at the structure, which DFT may not use (4 atoms): 10 s on 4 vCPUs (AMD EPYC).", "r²SCAN single point, 11 runs: from 6 s (4 atoms, 9×9×9 k-mesh, light settings) to 32 s (8 atoms, 768 k-points, spin-polarised) on 4 vCPUs (AMD EPYC), summing to 3.2 min.", "r²SCAN single point (16 atoms, 256 k-points, spin-polarised, light settings): 17 s on 16 vCPUs (AMD EPYC).", "r²SCAN relaxation (4 atoms, 9×9×9 k-mesh, spin-polarised, 5 steps): 16 s on 4 vCPUs (AMD EPYC).", "r²SCAN relaxation, 2 runs (spin-polarised, 4 steps): 15 s (4 atoms, 16×16×16 k-mesh) and 22 s (8 atoms, 768 k-points) on 16 vCPUs (AMD EPYC).", "r²SCAN single point with band energies, 3 runs (4 atoms, 16×16×16 k-mesh, spin-polarised): from 20 s (bands at 132 k-points) to 23 s (bands at 12 k-points) on 4 vCPUs (AMD EPYC), summing to 65 s.", "Together these used 33 vCPU-minutes."]}}